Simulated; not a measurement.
{"formula": "CsHoCdTe3", "space_group": "Cmcm", "property": "point defect", "of": {"defect": "Cd on Cs's site"}, "method": {"name": "HSE06 supercell at one k-point, with the atoms held where r²SCAN+rVV10 left them after a search in PBEsol, and corrected for its size", "program": "VASP 6.6.1, with our DFT code for the band gap and the permittivities, and pydefect 0.10.1 for the correction", "known_error": "This sort of defect wasn't checked systematically, but donors' levels deeper than 0.1 eV were 0.3 eV from measured ones on average, and anion vacancies' 0.5 eV; it binds localised holes less deeply than our study in r²SCAN, by up to 2 eV in the widest gaps."}, "notes": ["Charges from +1 to −1 were calculated, in a supercell of 48 atoms whose images lie 10.7 Å apart. There, at one mean-value k-point, away from Γ, VASP relaxed twelve defect structures with PBEsol, and then, with r²SCAN+rVV10, the best at each charge that the defect held. A relaxation stops, often at its first step in the second functional, once it is predicted to gain under 4 meV more in the first or 8 meV in the second, and that gain is counted. One that runs out of steps may have up to 50 meV left. The size correction (after Kumagai and Oba) uses a static permittivity of 7.3 to 14.3 by axis.", "Only the nearest neighbours are listed, so longer bonds may be left out.", "The remaining notes are on the crystal's structure and ground state.", "Ho is calculated as trivalent, with its 4f electrons held in the core, so their moment and levels are left out. Its PAW file is pslibrary's, regenerated with an added f projector that was set by agreement with VASP.", "The gap in r²SCAN+rVV10 is typically 20 to 30% too narrow, by our tests.", "With spin–orbit coupling a gap in r²SCAN+rVV10 is usually too narrow, so it needn't be nearer the real one than the gap without.", "The ground state's values with spin–orbit coupling are our DFT code's without it, plus the changes that VASP finds in r²SCAN, since our DFT code can't add it with our PAW files that hold 4f electrons in the core."], "caution": "Some of these results are doubtful; see the notes after them.", "values": {"host_band_gap_eV": 2.19, "stable_charges": [1, 0, -1], "transition_levels": [{"charges": "+1/0", "above_valence_band_eV": 0.84, "below_conduction_band_eV": 1.36}, {"charges": "0/-1", "above_valence_band_eV": 0.9, "below_conduction_band_eV": 1.29}]}, "structure": {"cell": {"a": 4.476, "b": 16.729, "c": 11.731}, "sites": [["Cs", "4c", 0, 0.2512, 0.25], ["Ho", "4a", 0, 0, 0], ["Cd", "4c", 0, 0.5414, 0.25], ["Te", "4c", 0, 0.936, 0.25], ["Te", "8f", 0, 0.3758, 0.5442]], "relaxed_in": "r²SCAN+rVV10", "starting_structure": "a measured one from the Crystallography Open Database"}, "ground_state": {"method": "r²SCAN+rVV10", "program": "our DFT code", "energy_above_hull_meV_per_atom": 0, "magnetic_order_without_4f_moments": "none"}, "notes_on_the_results": {"notes": ["VASP then ran HSE06 on four of the defect's structures and on the perfect cell, with the atoms held. Those are the states that were stable in r²SCAN or might become so, and the hybrid hasn't tested any other charge. The valence-band top is the perfect cell's highest level, moved by r²SCAN's step from its k-point to the true top, and the gap of 2.2 eV is HSE06's by our DFT code. These values leave out spin–orbit coupling, which narrows the ground state's gap by 0.25 eV. The 4f electrons of Ho are held in the core, so any band edge, level or trapping that they would bring is left out.", "As the Fermi level rises through the gap, the defect's charge goes from +1 to 0, then −1. (+1/0) lies 0.84 eV above the valence-band top and 1.36 eV below the conduction-band bottom. (0/−1) lies 0.90 eV above the valence-band top and 1.29 eV below the conduction-band bottom.", "Counting from the valence-band top, the study from r²SCAN+rVV10's energies, in the same gap, has (+1/0) unsettled at 0.70 eV; (0/−1) at 0.90 eV. That study's energy at a charge of 0 isn't plain r²SCAN's, whose self-interaction tends to spread a carrier. The trapped hole's energy is taken from its orbital, as calculated in the same structure without that carrier.", "At a charge of +1, it has 4 Te at 2.87 to 3.70 Å, 2 Cd at 3.10 to 3.22 Å and 1 Cs at 4.48 Å, where Cs had 8 Te at 3.82 to 4.03 Å, 2 Cd at 4.16 Å and 2 Cs at 4.48 Å (of which 1 Cs is now 4.90 Å away and 4 Te are now 4.97 to 5.33 Å away), and lies 1.8 Å off the site. At a charge of 0, with one unpaired electron and 46% of the atoms' spin on one Cd, it has 3 Te at 2.91 to 2.97 Å and 2 Cd at 4.21 to 4.35 Å, where Cs had 8 Te at 3.82 to 4.03 Å, 2 Cd at 4.16 Å and 2 Cs at 4.48 Å (of which 2 Cs are now 4.79 to 4.86 Å away and 5 Te are now 4.40 to 5.78 Å away), and lies 1.8 Å off the site. At a charge of −1, it has 8 Te at 3.59 to 4.10 Å, 2 Cs at 4.32 Å and 2 Cd at 4.33 Å, where Cs had 8 Te at 3.82 to 4.03 Å, 2 Cd at 4.16 Å and 2 Cs at 4.48 Å, and lies 0.3 Å off the site.", "With self-interaction taken out, the study in r²SCAN traps a hole 0.90 eV from the valence-band top, at a charge of 0. Methods can differ by half an eV or more on such a carrier, even on one structure.", "The charge 0 is stable by only 0.03 eV, which is within this method's error, so it may not be stable at all.", "The remaining notes are on the crystal's structure and ground state.", "The ground state's band edges weren't searched for again with spin–orbit coupling, so its gap with that may be too wide."]}, "run_times": {"this_property": ["Our DFT code, r²SCAN single point, 2 runs (12 atoms): 14 s (24 k-points) and 29 s (120 k-points) on 4 vCPUs (Intel Xeon).", "Our DFT code, r²SCAN single point with band energies (12 atoms, 24 k-points, bands at 48 k-points): 6 s on 16 vCPUs (AMD EPYC).", "Our DFT code, r²SCAN single point with band energies, 2 runs (12 atoms): 20 s (24 k-points, bands at 8 k-points) and 31 s (81 k-points, bands at 4 k-points) on 4 vCPUs (Intel Xeon).", "Our DFT code, HSE06 single point with band energies (12 atoms, 24 k-points, bands at 1 k-point): 2.5 min on 16 vCPUs (AMD EPYC).", "Our DFT code, r²SCAN DFPT Γ-point phonons, permittivity and Born charges with their ground state (12 atoms, 48 k-points, 256-point k-mesh for the field's response in a reduced basis): 9.7 min on 16 vCPUs (AMD EPYC).", "pydefect, finite-size charge corrections, 22 runs: 2 to 3 s each on 4 vCPUs, summing to 50 s.", "Its runs, timed or not, include those on the perfect crystal, and the semilocal search for the defect's structures."]}}